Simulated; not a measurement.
{"formula": "AgAsS", "space_group": "Pnma", "property": "surface energy and band edges", "of": {"face": "(1 0 1)", "termination": "S, with Ag at 0.25 Å beneath it as cut"}, "method": {"name": "r²SCAN on a slab, with HSE06 for the band edges that are marked so", "program": "dft", "known_error": "In our tests on ten faces, ionisation energies were on average 0.4 eV off in HSE06 and 0.8 in r²SCAN, and up to 1.1 and 1.7 too low (MgO), and seven faces' affinities 0.3 and 0.4 eV off on average, and up to 0.9 and 1.2; the surface energy is untested."}, "notes": ["The band edges given are the crystal's own.", "The surface stress is rough: in our test on one face of a metal, it went from 0.8 to 1.9 N/m with the mesh and the thickness.", "The cut breaks 7.7 Ag–S (2.55 Å) and 3.8 Ag–As (2.59 Å) bonds per nm², for the two new faces together.", "The slab is bare and stoichiometric. A learned potential (PET-OMat) chose its cut and starting positions, from which r²SCAN relaxed it, with its middle held. A reconstruction may have been missed.", "The remaining notes are on the crystal's structure and ground state.", "r²SCAN puts Cu's and Ag's filled d levels too high, so such a compound's gap is typically 0.6 to 1.1 eV too narrow, and can close."], "caution": "Some of these results are doubtful; see the notes after them.", "structure": {"cell": {"a": 12.029, "b": 3.863, "c": 6.048}, "sites": [["Ag", "4c", 0.1651, 0.25, 0.066], ["As", "4c", 0.0105, 0.25, 0.3648], ["S", "4c", 0.3431, 0.25, 0.2902]], "relaxed_in": "r²SCAN", "starting_structure": "a calculated one from the Materials Project", "slab": {"atoms": 36, "thickness_A": 16.2, "surface_cell": {"a": 3.86, "b": 13.46, "gamma": 90.0}}}, "values": {"surface_energy_J_per_m2": 0.45, "ionisation_energy_eV": 4.71, "electron_affinity_eV": 4.6, "ionisation_energy_hse06_eV": 5.04, "electron_affinity_hse06_eV": 4.43, "work_function_eV": 4.6, "gap_at_face_eV": 0.0, "tensile_surface_stress_averaged_over_directions_N_per_m": -0.5, "outer_atoms_move_out_from_slab_middle_A": {"S": 0.19}}, "ground_state": {"method": "r²SCAN", "program": "dft", "energy_above_hull_meV_per_atom": 17, "magnetic_order": "none"}, "notes_on_the_results": {"notes": ["The face has states of its own at the Fermi level. Moments or a larger reconstruction could open a gap and lower the energy.", "HSE06 was run on a mesh that is coarse for a slab with no gap, so its band edges are less sure."]}, "run_times": {"this_property": ["The learned potential PET-OMat, first guess at the structure, which DFT may not use (12 atoms): 12 s on 4 vCPUs (AMD EPYC).", "The learned potential PET-OMat, screening and relaxations of candidate slabs, 3 runs (at most 128 atoms): from 1.8 min (1 face) to 6.3 min (13 faces) on 16 vCPUs (AMD EPYC), summing to 10 min.", "r²SCAN relaxation in a fixed cell (12 atoms, 24 k-points, cell with vacuum, 6 steps): 29 s on 4 vCPUs (AMD EPYC).", "r²SCAN relaxation in a fixed cell, 12 runs (cell with vacuum): from 23 s (24 atoms, 30 k-points, 2 steps) to 2.3 min (60 atoms, 18 k-points, 7 steps) on 16 vCPUs (AMD EPYC), summing to 11 min.", "r²SCAN single point, 5 runs: from 13 s (12 atoms, 15 k-points, cell with vacuum) to 49 s (24 atoms, 40 k-points, cell with vacuum) on 4 vCPUs (AMD EPYC), summing to 2.4 min.", "r²SCAN single point, 11 runs: from 14 s (36 atoms, 8 k-points, cell with vacuum) to 1.9 min (60 atoms, 45 k-points, cell with vacuum) on 16 vCPUs (AMD EPYC), summing to 8.5 min.", "r²SCAN single point with band energies, 3 runs (cell with vacuum): from 31 s (24 atoms, 40 k-points, bands at 26 k-points) to 3.1 min (60 atoms, 45 k-points, bands at 14 k-points) on 16 vCPUs (AMD EPYC), summing to 5.3 min.", "r²SCAN single point with band energies (12 atoms, 64 k-points, bands at 1 k-point): 11 s on 4 vCPUs (AMD EPYC).", "HSE06 single point with band energies, 2 runs (12 atoms, 64 k-points): 25 s (bands at 1 k-point) and 32 s (bands at 4 k-points) on 16 vCPUs (AMD EPYC).", "HSE06 single point, 5 runs: from 20 s (12 atoms, 15 k-points, cell with vacuum) to 4.7 min (36 atoms, 8 k-points, cell with vacuum) on 16 vCPUs (AMD EPYC), summing to 11 min.", "Together these used 13 vCPU-hours.", "These runs were for 5 cuts of its faces together."]}}